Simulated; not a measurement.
{"material": "amorphous P₀.₇Hf₀.₃O₂.₃₅ on 4H-SiC", "family": "amorphous insulators on GaN and silicon carbide", "design": {"channel": "4H-SiC", "host": "P", "guest": "Hf", "share": 0.3, "nitrogen": 0}, "what": "one periodic stack of amorphous P₀.₇Hf₀.₃O₂.₃₅ and 4H-SiC(0001), with two interfaces", "formula": "Hf9C120H24O80P20Si120", "method": "Quenched from the melt with the learned potential PET-MAD, and partly relaxed in r²SCAN with the channel's inner planes held. The barriers use this stack's line-up, HSE06 edges for the channel, and dielectric-dependent PBE0 edges for the vibrating glass. The channel is two mirrored halves, whose backs are capped with hydrogen and face each other across a gap.", "check_against_measurements": {"summary": "Barriers for holes were compared with 18 photoemission values from three groups, mostly of simple oxides on GaN. A change of insulator within one group's values was 0.63 eV off, against 1.03 eV for predicting no change, but among the metal oxides alone it was hardly better than predicting no change. Barriers for electrons failed the same check (1.6 eV off, no better than no change), and oxynitrides, the interface's own dipole and the other properties are unchecked.", "properties": {"barrier for holes": {"bar": "missed, with an error in a change of 0.63 eV, where 0.5 was allowed and predicting no change gives 1.03", "least_change_taken_as_resolved": "0.65 eV"}}, "failed": {"barrier for electrons": "an error in a change of 1.63 eV, against a bar of 0.50 and 1.60 for predicting no change"}}, "known_limit": "Against 12 measured cases on GaN and SiC, ten of this method's conduction edges were within about 0.8 eV, as often high as low. MgO's was about 3 eV too low, and that of an oxide of Al and Ti 1.5 eV too high. So a change in the barrier for electrons between insulators was no better than predicting none.", "caveats": ["By our own rule, a cell is partly crystallised if its cations' strongest Bragg peak is over half a perfect crystal's. Glassy ones have 0.15 to 0.4 of it, and some lie between.", "The hybrid's gaps of these glasses can miss those of real films by about 2 eV either way. Silica's is 9.9 eV against a measured 8.9 (Afanas'ev and Stesmans, 2000), and MgO's barriers on GaN are 2.3 eV for holes and 0.1 for electrons, against a measured 1.2 and 2.8 (Supardan and colleagues, 2019)."], "quench_ps": 13.8, "partly_crystallised": false, "strongest_bragg_peak_of_the_cations": 0.285, "barriers_ev": {"electrons": 3.925, "holes": 1.846}, "r2scan_gap_at_one_k_point_ev": 1.722, "largest_force_left_ev_angstrom": 0.109, "structure_from_learned_potential": {"lattice_angstrom": [[9.228, 5.328, 0.0], [-9.228, 5.328, 0.0], [0.0, 0.0, 45.688]], "sites_fractional": [["Si", 0.9992, 0.5044, 0.5994], ["Si", 0.1634, 0.8297, 0.6006], ["Si", 0.9982, 0.0032, 0.6015], ["Si", 0.1706, 0.3322, 0.5995], ["Si", 0.3311, 0.6634, 0.5998], ["Si", 0.3318, 0.1618, 0.6006], ["Si", 0.5032, 0.5033, 0.5976], ["Si", 0.6657, 0.8322, 0.5983], ["Si", 0.4958, 0.0022, 0.6017], ["Si", 0.6633, 0.3339, 0.6], ["Si", 0.8285, 0.667, 0.5966], ["Si", 0.8297, 0.1684, 0.599], ["C", 0.1669, 0.6669, 0.586], ["C", 0.3281, 0.995, 0.5861], ["C", 0.1647, 0.1641, 0.5866], ["C", 0.3338, 0.4997, 0.5859], ["C", 0.498, 0.8335, 0.5877], ["C", 0.497, 0.333, 0.5859], ["C", 0.6651, 0.6683, 0.5831], ["C", 0.8325, 0.0009, 0.5866], ["C", 0.6636, 0.1673, 0.5859], ["C", 0.8317, 0.5002, 0.5858], ["C", 0.9991, 0.8358, 0.5872], ["C", 0.0023, 0.3364, 0.5875], ["Si", 0.1671, 0.6672, 0.5446], ["Si", 0.3322, 0.9988, 0.545], ["Si", 0.1661, 0.1657, 0.5449], ["Si", 0.3333, 0.4998, 0.5443], ["Si", 0.4993, 0.8336, 0.5452], ["Si", 0.4994, 0.3329, 0.5447], ["Si", 0.6662, 0.6668, 0.5431], ["Si", 0.8335, 0.0, 0.5447], ["Si", 0.6656, 0.1666, 0.5448], ["Si", 0.8328, 0.4994, 0.5444], ["Si", 0.0007, 0.8349, 0.5449], ["Si", 0.0005, 0.3342, 0.545], ["C", 0.1667, 0.5, 0.531], ["C", 0.3333, 0.8333, 0.531], ["C", 0.1667, 1.0, 0.531], ["C", 0.3333, 0.3333, 0.531], ["C", 0.5, 0.6667, 0.531], ["C", 0.5, 0.1667, 0.531], ["C", 0.6667, 0.5, 0.531], ["C", 0.8333, 0.8333, 0.531], ["C", 0.6667, 1.0, 0.531], ["C", 0.8333, 0.3333, 0.531], ["C", 0.0, 0.6667, 0.531], ["C", 0.0, 0.1667, 0.531], ["Si", 0.1667, 0.5, 0.4896], ["Si", 0.3333, 0.8333, 0.4896], ["Si", 0.1667, 1.0, 0.4896], ["Si", 0.3333, 0.3333, 0.4896], ["Si", 0.5, 0.6667, 0.4896], ["Si", 0.5, 0.1667, 0.4896], ["Si", 0.6667, 0.5, 0.4896], ["Si", 0.8333, 0.8333, 0.4896], ["Si", 0.6667, 1.0, 0.4896], ["Si", 0.8333, 0.3333, 0.4896], ["Si", 0.0, 0.6667, 0.4896], ["Si", 0.0, 0.1667, 0.4896], ["C", 0.1667, 0.6667, 0.4758], ["C", 0.3333, 0.0, 0.4758], ["C", 0.1667, 0.1667, 0.4758], ["C", 0.3333, 0.5, 0.4758], ["C", 0.5, 0.8333, 0.4758], ["C", 0.5, 0.3333, 0.4758], ["C", 0.6667, 0.6667, 0.4758], ["C", 0.8333, 0.0, 0.4758], ["C", 0.6667, 0.1667, 0.4758], ["C", 0.8333, 0.5, 0.4758], ["C", 0.0, 0.8333, 0.4758], ["C", 0.0, 0.3333, 0.4758], ["Si", 0.1667, 0.6667, 0.4345], ["Si", 0.3333, 0.0, 0.4345], ["Si", 0.1667, 0.1667, 0.4345], ["Si", 0.3333, 0.5, 0.4345], ["Si", 0.5, 0.8333, 0.4345], ["Si", 0.5, 0.3333, 0.4345], ["Si", 0.6667, 0.6667, 0.4345], ["Si", 0.8333, 0.0, 0.4345], ["Si", 0.6667, 0.1667, 0.4345], ["Si", 0.8333, 0.5, 0.4345], ["Si", 0.0, 0.8333, 0.4345], ["Si", 0.0, 0.3333, 0.4345], ["C", 1.0, 0.5, 0.4208], ["C", 0.1667, 0.8333, 0.4208], ["C", 0.0, 0.0, 0.4208], ["C", 0.1667, 0.3333, 0.4208], ["C", 0.3333, 0.6667, 0.4208], ["C", 0.3333, 0.1667, 0.4208], ["C", 0.5, 0.5, 0.4208], ["C", 0.6667, 0.8333, 0.4208], ["C", 0.5, 1.0, 0.4208], ["C", 0.6667, 0.3333, 0.4208], ["C", 0.8333, 0.6667, 0.4208], ["C", 0.8333, 0.1667, 0.4208], ["Si", 1.0, 0.5, 0.3794], ["Si", 0.1667, 0.8333, 0.3794], ["Si", 0.0, 0.0, 0.3794], ["Si", 0.1667, 0.3333, 0.3794], ["Si", 0.3333, 0.6667, 0.3794], ["Si", 0.3333, 0.1667, 0.3794], ["Si", 0.5, 0.5, 0.3794], ["Si", 0.6667, 0.8333, 0.3794], ["Si", 0.5, 1.0, 0.3794], ["Si", 0.6667, 0.3333, 0.3794], ["Si", 0.8333, 0.6667, 0.3794], ["Si", 0.8333, 0.1667, 0.3794], ["C", 0.1667, 0.6667, 0.3656], ["C", 0.3333, 0.0, 0.3656], ["C", 0.1667, 0.1667, 0.3656], ["C", 0.3333, 0.5, 0.3656], ["C", 0.5, 0.8333, 0.3656], ["C", 0.5, 0.3333, 0.3656], ["C", 0.6667, 0.6667, 0.3656], ["C", 0.8333, 0.0, 0.3656], ["C", 0.6667, 0.1667, 0.3656], ["C", 0.8333, 0.5, 0.3656], ["C", 0.0, 0.8333, 0.3656], ["C", 0.0, 0.3333, 0.3656], ["H", 0.1667, 0.6667, 0.3421], ["H", 0.3333, 0.0, 0.3421], ["H", 0.1667, 0.1667, 0.3421], ["H", 0.3333, 0.5, 0.3421], ["H", 0.5, 0.8333, 0.3421], ["H", 0.5, 0.3333, 0.3421], ["H", 0.6667, 0.6667, 0.3421], ["H", 0.8333, 0.0, 0.3421], ["H", 0.6667, 0.1667, 0.3421], ["H", 0.8333, 0.5, 0.3421], ["H", 0.0, 0.8333, 0.3421], ["H", 0.0, 0.3333, 0.3421], ["Si", 0.0045, 0.5064, 0.001], ["Si", 0.1657, 0.8338, 0.0025], ["Si", 0.999, 0.0067, 0.0009], ["Si", 0.1684, 0.3376, 0.9969], ["Si", 0.3307, 0.6688, 0.0014], ["Si", 0.3328, 0.1696, 0.9996], ["Si", 0.4983, 0.5175, 0.9965], ["Si", 0.6729, 0.8431, 0.0003], ["Si", 0.4993, 0.0077, 0.0005], ["Si", 0.6762, 0.3394, 0.0007], ["Si", 0.8325, 0.6712, 0.0001], ["Si", 0.8353, 0.1693, 0.0016], ["C", 0.1673, 0.6699, 0.0159], ["C", 0.3326, 0.0033, 0.0142], ["C", 0.1683, 0.1697, 0.0132], ["C", 0.3328, 0.5046, 0.0137], ["C", 0.5012, 0.8385, 0.0121], ["C", 0.5031, 0.3421, 0.01], ["C", 0.6681, 0.6733, 0.0132], ["C", 0.835, 0.0048, 0.0159], ["C", 0.6669, 0.1687, 0.0144], ["C", 0.838, 0.5081, 0.0141], ["C", 0.9997, 0.8378, 0.0131], ["C", 0.0001, 0.3379, 0.0132], ["Si", 0.1666, 0.6664, 0.0563], ["Si", 0.3332, 0.0007, 0.0555], ["Si", 0.1671, 0.1675, 0.0547], ["Si", 0.3331, 0.5003, 0.0547], ["Si", 0.5004, 0.8342, 0.0548], ["Si", 0.5001, 0.3356, 0.0538], ["Si", 0.6665, 0.6675, 0.0548], ["Si", 0.8337, 0.0007, 0.0561], ["Si", 0.6667, 0.1667, 0.0555], ["Si", 0.8344, 0.5015, 0.0554], ["Si", 0.9996, 0.8341, 0.0552], ["Si", 0.0006, 0.3343, 0.0548], ["C", 0.1667, 0.5, 0.0688], ["C", 0.3333, 0.8333, 0.0688], ["C", 0.1667, 1.0, 0.0688], ["C", 0.3333, 0.3333, 0.0688], ["C", 0.5, 0.6667, 0.0688], ["C", 0.5, 0.1667, 0.0688], ["C", 0.6667, 0.5, 0.0688], ["C", 0.8333, 0.8333, 0.0688], ["C", 0.6667, 1.0, 0.0688], ["C", 0.8333, 0.3333, 0.0688], ["C", 0.0, 0.6667, 0.0688], ["C", 0.0, 0.1667, 0.0688], ["Si", 0.1667, 0.5, 0.1102], ["Si", 0.3333, 0.8333, 0.1102], ["Si", 0.1667, 1.0, 0.1102], ["Si", 0.3333, 0.3333, 0.1102], ["Si", 0.5, 0.6667, 0.1102], ["Si", 0.5, 0.1667, 0.1102], ["Si", 0.6667, 0.5, 0.1102], ["Si", 0.8333, 0.8333, 0.1102], ["Si", 0.6667, 1.0, 0.1102], ["Si", 0.8333, 0.3333, 0.1102], ["Si", 0.0, 0.6667, 0.1102], ["Si", 0.0, 0.1667, 0.1102], ["C", 0.1667, 0.6667, 0.124], ["C", 0.3333, 0.0, 0.124], ["C", 0.1667, 0.1667, 0.124], ["C", 0.3333, 0.5, 0.124], ["C", 0.5, 0.8333, 0.124], ["C", 0.5, 0.3333, 0.124], ["C", 0.6667, 0.6667, 0.124], ["C", 0.8333, 0.0, 0.124], ["C", 0.6667, 0.1667, 0.124], ["C", 0.8333, 0.5, 0.124], ["C", 0.0, 0.8333, 0.124], ["C", 0.0, 0.3333, 0.124], ["Si", 0.1667, 0.6667, 0.1653], ["Si", 0.3333, 0.0, 0.1653], ["Si", 0.1667, 0.1667, 0.1653], ["Si", 0.3333, 0.5, 0.1653], ["Si", 0.5, 0.8333, 0.1653], ["Si", 0.5, 0.3333, 0.1653], ["Si", 0.6667, 0.6667, 0.1653], ["Si", 0.8333, 0.0, 0.1653], ["Si", 0.6667, 0.1667, 0.1653], ["Si", 0.8333, 0.5, 0.1653], ["Si", 0.0, 0.8333, 0.1653], ["Si", 0.0, 0.3333, 0.1653], ["C", 1.0, 0.5, 0.179], ["C", 0.1667, 0.8333, 0.179], ["C", 0.0, 0.0, 0.179], ["C", 0.1667, 0.3333, 0.179], ["C", 0.3333, 0.6667, 0.179], ["C", 0.3333, 0.1667, 0.179], ["C", 0.5, 0.5, 0.179], ["C", 0.6667, 0.8333, 0.179], ["C", 0.5, 1.0, 0.179], ["C", 0.6667, 0.3333, 0.179], ["C", 0.8333, 0.6667, 0.179], ["C", 0.8333, 0.1667, 0.179], ["Si", 1.0, 0.5, 0.2204], ["Si", 0.1667, 0.8333, 0.2204], ["Si", 0.0, 0.0, 0.2204], ["Si", 0.1667, 0.3333, 0.2204], ["Si", 0.3333, 0.6667, 0.2204], ["Si", 0.3333, 0.1667, 0.2204], ["Si", 0.5, 0.5, 0.2204], ["Si", 0.6667, 0.8333, 0.2204], ["Si", 0.5, 1.0, 0.2204], ["Si", 0.6667, 0.3333, 0.2204], ["Si", 0.8333, 0.6667, 0.2204], ["Si", 0.8333, 0.1667, 0.2204], ["C", 0.1667, 0.6667, 0.2342], ["C", 0.3333, 0.0, 0.2342], ["C", 0.1667, 0.1667, 0.2342], ["C", 0.3333, 0.5, 0.2342], ["C", 0.5, 0.8333, 0.2342], ["C", 0.5, 0.3333, 0.2342], ["C", 0.6667, 0.6667, 0.2342], ["C", 0.8333, 0.0, 0.2342], ["C", 0.6667, 0.1667, 0.2342], ["C", 0.8333, 0.5, 0.2342], ["C", 0.0, 0.8333, 0.2342], ["C", 0.0, 0.3333, 0.2342], ["H", 0.1667, 0.6667, 0.2577], ["H", 0.3333, 0.0, 0.2577], ["H", 0.1667, 0.1667, 0.2577], ["H", 0.3333, 0.5, 0.2577], ["H", 0.5, 0.8333, 0.2577], ["H", 0.5, 0.3333, 0.2577], ["H", 0.6667, 0.6667, 0.2577], ["H", 0.8333, 0.0, 0.2577], ["H", 0.6667, 0.1667, 0.2577], ["H", 0.8333, 0.5, 0.2577], ["H", 0.0, 0.8333, 0.2577], ["H", 0.0, 0.3333, 0.2577], ["O", 0.2957, 0.6767, 0.8696], ["O", 0.4986, 0.8123, 0.914], ["O", 0.8809, 0.583, 0.9175], ["Hf", 0.5247, 0.333, 0.7943], ["P", 0.309, 0.633, 0.67], ["P", 0.0542, 0.6586, 0.6575], ["O", 0.0364, 0.0463, 0.7826], ["O", 0.2172, 0.7283, 0.7631], ["Hf", 0.3719, 0.8665, 0.8924], ["Hf", 0.33, 0.683, 0.7954], ["O", 0.9535, 0.3293, 0.6768], ["O", 0.0181, 0.7184, 0.7313], ["O", 0.3054, 0.6791, 0.9652], ["O", 0.9349, 0.5904, 0.8363], ["O", 0.3835, 0.3367, 0.6734], ["O", 0.4606, 0.1443, 0.8211], ["O", 0.8327, 0.6724, 0.9638], ["O", 0.1914, 0.3274, 0.6352], ["O", 0.5569, 0.051, 0.8764], ["P", 0.3406, 0.9904, 0.8267], ["P", 0.5287, 0.6286, 0.759], ["O", 0.2862, 0.4408, 0.8579], ["O", 0.6551, 0.3378, 0.6353], ["Hf", 0.5131, 0.1905, 0.6622], ["Hf", 0.985, 0.4274, 0.8385], ["P", 0.6714, 0.6705, 0.647], ["O", 0.8337, 0.145, 0.9657], ["O", 0.6996, 0.8761, 0.9644], ["O", 0.4902, 0.4245, 0.8339], ["O", 0.6018, 0.7725, 0.7775], ["O", 0.8446, 0.0247, 0.9188], ["O", 0.3686, 0.5909, 0.7601], ["P", 0.4147, 0.09, 0.9432], ["P", 0.7797, 0.6307, 0.9313], ["P", 0.1777, 0.0506, 0.7845], ["O", 0.5486, 0.2599, 0.7034], ["O", 0.57, 0.2754, 0.7571], ["O", 0.4873, 0.0139, 0.6362], ["P", 0.98, 0.0339, 0.6723], ["Hf", 0.8177, 0.8771, 0.7901], ["O", 0.4903, 0.0287, 0.9641], ["O", 0.97, 0.0034, 0.965], ["O", 0.851, 0.8159, 0.7521], ["O", 0.996, 0.013, 0.6384], ["O", 0.3372, 0.1508, 0.6352], ["O", 0.3064, 0.1984, 0.7806], ["O", 0.3689, 0.8808, 0.8108], ["O", 0.0725, 0.4435, 0.8782], ["O", 0.2993, 0.5132, 0.9101], ["P", 0.4553, 0.5324, 0.8473], ["O", 0.7502, 0.7418, 0.9181], ["O", 0.2451, 0.4674, 0.6798], ["O", 0.1618, 0.8085, 0.9663], ["O", 0.7723, 0.2745, 0.7289], ["O", 0.7971, 0.7045, 0.8134], ["O", 0.0327, 0.5386, 0.964], ["P", 0.6649, 0.3223, 0.7287], ["O", 0.526, 0.2122, 0.9248], ["O", 0.3154, 0.9745, 0.9223], ["O", 0.8029, 0.6689, 0.6321], ["O", 0.118, 0.1854, 0.681], ["O", 0.7844, 0.0652, 0.862], ["O", 0.7271, 0.3404, 0.9673], ["O", 0.6748, 0.1463, 0.6754], ["P", 0.1698, 0.6782, 0.9518], ["O", 0.3325, 0.1437, 0.9631], ["O", 0.5969, 0.6493, 0.7294], ["O", 0.17, 0.3344, 0.963], ["P", 0.2456, 0.3297, 0.6671], ["O", 0.1472, 0.5374, 0.812], ["O", 0.1384, 0.7982, 0.637], ["O", 0.7824, 0.237, 0.9011], ["O", 0.756, 0.4598, 0.7979], ["O", 0.5375, 0.6014, 0.8756], ["P", 0.8685, 0.0801, 0.8319], ["O", 0.6333, 0.485, 0.929], ["O", 0.7655, 0.0328, 0.8055], ["O", 0.1758, 0.9379, 0.7612], ["O", 0.2971, 0.9409, 0.8581], ["O", 0.194, 0.9814, 0.8141], ["O", 0.9433, 0.6549, 0.6766], ["O", 0.5358, 0.5074, 0.776], ["P", 0.8405, 0.0145, 0.9502], ["O", 0.4537, 0.6396, 0.8254], ["O", 0.3142, 0.6352, 0.6355], ["O", 0.5314, 0.5393, 0.6336], ["O", 0.9824, 0.2408, 0.8292], ["Hf", 0.5179, 0.6445, 0.9205], ["O", 0.7334, 0.4911, 0.7262], ["O", 0.0013, 0.5289, 0.6353], ["P", 0.8282, 0.1926, 0.6682], ["Hf", 0.8149, 0.6974, 0.7168], ["O", 0.6845, 0.6703, 0.6787], ["O", 0.1765, 0.6566, 0.6766], ["P", 0.2379, 0.5215, 0.8808], ["O", 0.1842, 0.6963, 0.9197], ["O", 0.8317, 0.1673, 0.6338], ["O", 0.9189, 0.9718, 0.8337], ["O", 0.8481, 0.0546, 0.6778], ["O", 0.9954, 0.6983, 0.7868], ["O", 0.7609, 0.2797, 0.8495], ["O", 0.4422, 0.734, 0.6844], ["Hf", 0.7367, 0.3624, 0.9258], ["P", 0.0993, 0.7643, 0.7593], ["O", 0.9659, 0.9135, 0.6904], ["P", 0.8634, 0.6096, 0.8091], ["P", 0.7157, 0.1587, 0.872], ["O", 0.5013, 0.573, 0.9632], ["O", 0.6719, 0.8086, 0.6345]]}, "structure_after_r2scan": {"lattice_angstrom": [[9.228, 5.328, 0.0], [-9.228, 5.328, 0.0], [0.0, 0.0, 45.688]], "sites_fractional": [["Si", 0.9995, 0.5016, 0.5993], ["Si", 0.162, 0.8271, 0.6006], ["Si", 0.9993, 0.0021, 0.6013], ["Si", 0.1715, 0.3311, 0.5996], ["Si", 0.3313, 0.6621, 0.5998], ["Si", 0.3324, 0.1605, 0.6008], ["Si", 0.5035, 0.5022, 0.5978], ["Si", 0.6662, 0.831, 0.5984], ["Si", 0.4949, 0.9979, 0.6013], ["Si", 0.6637, 0.3315, 0.6003], ["Si", 0.8289, 0.6657, 0.5967], ["Si", 0.8316, 0.1668, 0.5993], ["C", 0.1669, 0.6652, 0.586], ["C", 0.3278, 0.9933, 0.5861], ["C", 0.1657, 0.1634, 0.5866], ["C", 0.3343, 0.4989, 0.5859], ["C", 0.4983, 0.8311, 0.5874], ["C", 0.4978, 0.3321, 0.5862], ["C", 0.6656, 0.6671, 0.5832], ["C", 0.833, 0.9994, 0.5866], ["C", 0.6644, 0.1651, 0.5863], ["C", 0.832, 0.4987, 0.586], ["C", 0.9991, 0.8344, 0.587], ["C", 0.0027, 0.3347, 0.5872], ["Si", 0.1672, 0.667, 0.5447], ["Si", 0.3319, 0.9983, 0.5451], ["Si", 0.1664, 0.1655, 0.5451], ["Si", 0.3335, 0.4997, 0.5445], ["Si", 0.4994, 0.8331, 0.5452], ["Si", 0.4993, 0.3327, 0.5449], ["Si", 0.6662, 0.6667, 0.5433], ["Si", 0.8334, 0.9997, 0.5449], ["Si", 0.6657, 0.1662, 0.5451], ["Si", 0.8327, 0.499, 0.5446], ["Si", 0.0007, 0.8347, 0.545], ["Si", 0.0008, 0.3339, 0.5451], ["C", 0.1667, 0.5, 0.531], ["C", 0.3333, 0.8333, 0.531], ["C", 0.1667, 1.0, 0.531], ["C", 0.3333, 0.3333, 0.531], ["C", 0.5, 0.6667, 0.531], ["C", 0.5, 0.1667, 0.531], ["C", 0.6667, 0.5, 0.531], ["C", 0.8333, 0.8333, 0.531], ["C", 0.6667, 1.0, 0.531], ["C", 0.8333, 0.3333, 0.531], ["C", 0.0, 0.6667, 0.531], ["C", 0.0, 0.1667, 0.531], ["Si", 0.1667, 0.5, 0.4896], ["Si", 0.3333, 0.8333, 0.4896], ["Si", 0.1667, 1.0, 0.4896], ["Si", 0.3333, 0.3333, 0.4896], ["Si", 0.5, 0.6667, 0.4896], ["Si", 0.5, 0.1667, 0.4896], ["Si", 0.6667, 0.5, 0.4896], ["Si", 0.8333, 0.8333, 0.4896], ["Si", 0.6667, 1.0, 0.4896], ["Si", 0.8333, 0.3333, 0.4896], ["Si", 0.0, 0.6667, 0.4896], ["Si", 0.0, 0.1667, 0.4896], ["C", 0.1667, 0.6667, 0.4758], ["C", 0.3333, 0.0, 0.4758], ["C", 0.1667, 0.1667, 0.4758], ["C", 0.3333, 0.5, 0.4758], ["C", 0.5, 0.8333, 0.4758], ["C", 0.5, 0.3333, 0.4758], ["C", 0.6667, 0.6667, 0.4758], ["C", 0.8333, 0.0, 0.4758], ["C", 0.6667, 0.1667, 0.4758], ["C", 0.8333, 0.5, 0.4758], ["C", 0.0, 0.8333, 0.4758], ["C", 0.0, 0.3333, 0.4758], ["Si", 0.1667, 0.6667, 0.4345], ["Si", 0.3333, 0.0, 0.4345], ["Si", 0.1667, 0.1667, 0.4345], ["Si", 0.3333, 0.5, 0.4345], ["Si", 0.5, 0.8333, 0.4345], ["Si", 0.5, 0.3333, 0.4345], ["Si", 0.6667, 0.6667, 0.4345], ["Si", 0.8333, 0.0, 0.4345], ["Si", 0.6667, 0.1667, 0.4345], ["Si", 0.8333, 0.5, 0.4345], ["Si", 0.0, 0.8333, 0.4345], ["Si", 0.0, 0.3333, 0.4345], ["C", 1.0, 0.5, 0.4208], ["C", 0.1667, 0.8333, 0.4208], ["C", 0.0, 0.0, 0.4208], ["C", 0.1667, 0.3333, 0.4208], ["C", 0.3333, 0.6667, 0.4208], ["C", 0.3333, 0.1667, 0.4208], ["C", 0.5, 0.5, 0.4208], ["C", 0.6667, 0.8333, 0.4208], ["C", 0.5, 1.0, 0.4208], ["C", 0.6667, 0.3333, 0.4208], ["C", 0.8333, 0.6667, 0.4208], ["C", 0.8333, 0.1667, 0.4208], ["Si", 1.0, 0.5, 0.3794], ["Si", 0.1667, 0.8333, 0.3794], ["Si", 0.0, 0.0, 0.3794], ["Si", 0.1667, 0.3333, 0.3794], ["Si", 0.3333, 0.6667, 0.3794], ["Si", 0.3333, 0.1667, 0.3794], ["Si", 0.5, 0.5, 0.3794], ["Si", 0.6667, 0.8333, 0.3794], ["Si", 0.5, 1.0, 0.3794], ["Si", 0.6667, 0.3333, 0.3794], ["Si", 0.8333, 0.6667, 0.3794], ["Si", 0.8333, 0.1667, 0.3794], ["C", 0.1667, 0.6667, 0.3656], ["C", 0.3333, 0.0, 0.3656], ["C", 0.1667, 0.1667, 0.3656], ["C", 0.3333, 0.5, 0.3656], ["C", 0.5, 0.8333, 0.3656], ["C", 0.5, 0.3333, 0.3656], ["C", 0.6667, 0.6667, 0.3656], ["C", 0.8333, 0.0, 0.3656], ["C", 0.6667, 0.1667, 0.3656], ["C", 0.8333, 0.5, 0.3656], ["C", 0.0, 0.8333, 0.3656], ["C", 0.0, 0.3333, 0.3656], ["H", 0.1667, 0.6667, 0.3421], ["H", 0.3333, 0.0, 0.3421], ["H", 0.1667, 0.1667, 0.3421], ["H", 0.3333, 0.5, 0.3421], ["H", 0.5, 0.8333, 0.3421], ["H", 0.5, 0.3333, 0.3421], ["H", 0.6667, 0.6667, 0.3421], ["H", 0.8333, 0.0, 0.3421], ["H", 0.6667, 0.1667, 0.3421], ["H", 0.8333, 0.5, 0.3421], ["H", 0.0, 0.8333, 0.3421], ["H", 0.0, 0.3333, 0.3421], ["Si", 0.0035, 0.502, 0.0013], ["Si", 0.1648, 0.8296, 0.0022], ["Si", 0.9988, 0.0033, 0.0009], ["Si", 0.1686, 0.3345, 0.997], ["Si", 0.331, 0.6657, 0.0015], ["Si", 0.3318, 0.1645, 0.999], ["Si", 0.4975, 0.5117, 0.9966], ["Si", 0.6723, 0.8396, 0.0004], ["Si", 0.4992, 0.0041, 0.0006], ["Si", 0.6756, 0.3353, 0.0004], ["Si", 0.8314, 0.667, 0.9999], ["Si", 0.8351, 0.1661, 0.0014], ["C", 0.1669, 0.6667, 0.016], ["C", 0.3318, 0.9993, 0.014], ["C", 0.1685, 0.1665, 0.013], ["C", 0.3329, 0.5016, 0.0138], ["C", 0.5011, 0.8359, 0.0122], ["C", 0.5023, 0.3375, 0.0097], ["C", 0.6676, 0.6698, 0.0131], ["C", 0.8347, 0.002, 0.0159], ["C", 0.6668, 0.1657, 0.0143], ["C", 0.8368, 0.5045, 0.014], ["C", 0.9991, 0.8342, 0.0129], ["C", 0.9998, 0.3344, 0.0133], ["Si", 0.1664, 0.6659, 0.0562], ["Si", 0.3328, 0.9999, 0.0553], ["Si", 0.1672, 0.1668, 0.0545], ["Si", 0.3331, 0.4999, 0.0546], ["Si", 0.5004, 0.8337, 0.0548], ["Si", 0.5, 0.3346, 0.0536], ["Si", 0.6665, 0.667, 0.0546], ["Si", 0.8337, 0.0003, 0.056], ["Si", 0.6667, 0.1662, 0.0554], ["Si", 0.8341, 0.5009, 0.0552], ["Si", 0.9995, 0.8335, 0.055], ["Si", 0.0003, 0.3336, 0.0547], ["C", 0.1667, 0.5, 0.0688], ["C", 0.3333, 0.8333, 0.0688], ["C", 0.1667, 1.0, 0.0688], ["C", 0.3333, 0.3333, 0.0688], ["C", 0.5, 0.6667, 0.0688], ["C", 0.5, 0.1667, 0.0688], ["C", 0.6667, 0.5, 0.0688], ["C", 0.8333, 0.8333, 0.0688], ["C", 0.6667, 1.0, 0.0688], ["C", 0.8333, 0.3333, 0.0688], ["C", 0.0, 0.6667, 0.0688], ["C", 0.0, 0.1667, 0.0688], ["Si", 0.1667, 0.5, 0.1102], ["Si", 0.3333, 0.8333, 0.1102], ["Si", 0.1667, 1.0, 0.1102], ["Si", 0.3333, 0.3333, 0.1102], ["Si", 0.5, 0.6667, 0.1102], ["Si", 0.5, 0.1667, 0.1102], ["Si", 0.6667, 0.5, 0.1102], ["Si", 0.8333, 0.8333, 0.1102], ["Si", 0.6667, 1.0, 0.1102], ["Si", 0.8333, 0.3333, 0.1102], ["Si", 0.0, 0.6667, 0.1102], ["Si", 0.0, 0.1667, 0.1102], ["C", 0.1667, 0.6667, 0.124], ["C", 0.3333, 0.0, 0.124], ["C", 0.1667, 0.1667, 0.124], ["C", 0.3333, 0.5, 0.124], ["C", 0.5, 0.8333, 0.124], ["C", 0.5, 0.3333, 0.124], ["C", 0.6667, 0.6667, 0.124], ["C", 0.8333, 0.0, 0.124], ["C", 0.6667, 0.1667, 0.124], ["C", 0.8333, 0.5, 0.124], ["C", 0.0, 0.8333, 0.124], ["C", 0.0, 0.3333, 0.124], ["Si", 0.1667, 0.6667, 0.1653], ["Si", 0.3333, 0.0, 0.1653], ["Si", 0.1667, 0.1667, 0.1653], ["Si", 0.3333, 0.5, 0.1653], ["Si", 0.5, 0.8333, 0.1653], ["Si", 0.5, 0.3333, 0.1653], ["Si", 0.6667, 0.6667, 0.1653], ["Si", 0.8333, 0.0, 0.1653], ["Si", 0.6667, 0.1667, 0.1653], ["Si", 0.8333, 0.5, 0.1653], ["Si", 0.0, 0.8333, 0.1653], ["Si", 0.0, 0.3333, 0.1653], ["C", 1.0, 0.5, 0.179], ["C", 0.1667, 0.8333, 0.179], ["C", 0.0, 0.0, 0.179], ["C", 0.1667, 0.3333, 0.179], ["C", 0.3333, 0.6667, 0.179], ["C", 0.3333, 0.1667, 0.179], ["C", 0.5, 0.5, 0.179], ["C", 0.6667, 0.8333, 0.179], ["C", 0.5, 1.0, 0.179], ["C", 0.6667, 0.3333, 0.179], ["C", 0.8333, 0.6667, 0.179], ["C", 0.8333, 0.1667, 0.179], ["Si", 1.0, 0.5, 0.2204], ["Si", 0.1667, 0.8333, 0.2204], ["Si", 0.0, 0.0, 0.2204], ["Si", 0.1667, 0.3333, 0.2204], ["Si", 0.3333, 0.6667, 0.2204], ["Si", 0.3333, 0.1667, 0.2204], ["Si", 0.5, 0.5, 0.2204], ["Si", 0.6667, 0.8333, 0.2204], ["Si", 0.5, 1.0, 0.2204], ["Si", 0.6667, 0.3333, 0.2204], ["Si", 0.8333, 0.6667, 0.2204], ["Si", 0.8333, 0.1667, 0.2204], ["C", 0.1667, 0.6667, 0.2342], ["C", 0.3333, 0.0, 0.2342], ["C", 0.1667, 0.1667, 0.2342], ["C", 0.3333, 0.5, 0.2342], ["C", 0.5, 0.8333, 0.2342], ["C", 0.5, 0.3333, 0.2342], ["C", 0.6667, 0.6667, 0.2342], ["C", 0.8333, 0.0, 0.2342], ["C", 0.6667, 0.1667, 0.2342], ["C", 0.8333, 0.5, 0.2342], ["C", 0.0, 0.8333, 0.2342], ["C", 0.0, 0.3333, 0.2342], ["H", 0.1667, 0.6667, 0.2577], ["H", 0.3333, 0.0, 0.2577], ["H", 0.1667, 0.1667, 0.2577], ["H", 0.3333, 0.5, 0.2577], ["H", 0.5, 0.8333, 0.2577], ["H", 0.5, 0.3333, 0.2577], ["H", 0.6667, 0.6667, 0.2577], ["H", 0.8333, 0.0, 0.2577], ["H", 0.6667, 0.1667, 0.2577], ["H", 0.8333, 0.5, 0.2577], ["H", 0.0, 0.8333, 0.2577], ["H", 0.0, 0.3333, 0.2577], ["O", 0.2894, 0.6451, 0.8697], ["O", 0.4924, 0.7824, 0.9131], ["O", 0.8797, 0.5707, 0.9178], ["Hf", 0.5134, 0.2914, 0.7944], ["P", 0.3097, 0.6322, 0.6701], ["P", 0.0516, 0.6518, 0.6573], ["O", 0.0246, 0.0006, 0.7833], ["O", 0.2051, 0.6852, 0.7623], ["Hf", 0.3642, 0.8371, 0.8927], ["Hf", 0.3216, 0.642, 0.7942], ["O", 0.9525, 0.3243, 0.6784], ["O", 0.0049, 0.6764, 0.7306], ["O", 0.3055, 0.6744, 0.9655], ["O", 0.9284, 0.5575, 0.836], ["O", 0.3891, 0.3414, 0.6741], ["O", 0.4525, 0.1031, 0.8206], ["O", 0.8298, 0.6633, 0.9636], ["O", 0.1994, 0.3287, 0.635], ["O", 0.5477, 0.0258, 0.8777], ["P", 0.3325, 0.9489, 0.8258], ["P", 0.515, 0.5838, 0.7583], ["O", 0.2792, 0.4067, 0.8581], ["O", 0.6546, 0.3297, 0.6357], ["Hf", 0.5128, 0.1747, 0.6617], ["Hf", 0.9767, 0.3914, 0.8377], ["P", 0.6731, 0.67, 0.6471], ["O", 0.834, 0.1406, 0.9654], ["O", 0.7002, 0.8718, 0.9645], ["O", 0.479, 0.3845, 0.8338], ["O", 0.5867, 0.7286, 0.7767], ["O", 0.8457, 0.0168, 0.9188], ["O", 0.3548, 0.5453, 0.7589], ["P", 0.4126, 0.0786, 0.9428], ["P", 0.7794, 0.6207, 0.931], ["P", 0.1671, 0.0069, 0.7839], ["O", 0.5307, 0.2183, 0.704], ["O", 0.5624, 0.239, 0.7572], ["O", 0.4823, 0.0009, 0.636], ["P", 0.9884, 0.0313, 0.6721], ["Hf", 0.803, 0.8383, 0.7897], ["O", 0.4919, 0.024, 0.9642], ["O", 0.9703, 0.9994, 0.9652], ["O", 0.8378, 0.775, 0.7518], ["O", 0.0007, 0.0127, 0.638], ["O", 0.3394, 0.1485, 0.6355], ["O", 0.2957, 0.1548, 0.7799], ["O", 0.3615, 0.84, 0.8099], ["O", 0.0655, 0.4098, 0.8774], ["O", 0.2916, 0.4827, 0.91], ["P", 0.4465, 0.4949, 0.8469], ["O", 0.7489, 0.7301, 0.9175], ["O", 0.2434, 0.4666, 0.6794], ["O", 0.1593, 0.8001, 0.966], ["O", 0.7592, 0.2332, 0.7286], ["O", 0.7882, 0.6676, 0.8125], ["O", 0.032, 0.5308, 0.9644], ["P", 0.6528, 0.2817, 0.7283], ["O", 0.5215, 0.2034, 0.9245], ["O", 0.3186, 0.9585, 0.9223], ["O", 0.8042, 0.6681, 0.6323], ["O", 0.1226, 0.1863, 0.6804], ["O", 0.7705, 0.0339, 0.8624], ["O", 0.7263, 0.3343, 0.9668], ["O", 0.6769, 0.1337, 0.6737], ["P", 0.1682, 0.6694, 0.9521], ["O", 0.3284, 0.131, 0.9626], ["O", 0.5831, 0.6034, 0.7287], ["O", 0.1718, 0.3327, 0.9634], ["P", 0.2509, 0.3312, 0.6672], ["O", 0.1411, 0.4996, 0.8119], ["O", 0.1311, 0.7917, 0.637], ["O", 0.7726, 0.2148, 0.9015], ["O", 0.7451, 0.4199, 0.7986], ["O", 0.5316, 0.5661, 0.8749], ["P", 0.8504, 0.0414, 0.8321], ["O", 0.6317, 0.4746, 0.9287], ["O", 0.7471, 0.992, 0.8057], ["O", 0.1642, 0.8948, 0.7605], ["O", 0.289, 0.9012, 0.8572], ["O", 0.1856, 0.9381, 0.8133], ["O", 0.9364, 0.6409, 0.6763], ["O", 0.5237, 0.4658, 0.776], ["P", 0.8403, 0.0088, 0.9503], ["O", 0.445, 0.6011, 0.8249], ["O", 0.3165, 0.6366, 0.6356], ["O", 0.5329, 0.5388, 0.6339], ["O", 0.9655, 0.2018, 0.8287], ["Hf", 0.5113, 0.6142, 0.9194], ["O", 0.7226, 0.4508, 0.7242], ["O", 0.003, 0.5227, 0.6354], ["P", 0.8332, 0.1864, 0.6685], ["Hf", 0.8021, 0.6573, 0.7166], ["O", 0.6879, 0.6698, 0.6788], ["O", 0.1769, 0.6568, 0.6766], ["P", 0.2311, 0.4897, 0.8805], ["O", 0.1801, 0.6793, 0.9198], ["O", 0.8452, 0.1699, 0.6341], ["O", 0.9006, 0.9334, 0.8344], ["O", 0.8544, 0.0494, 0.6779], ["O", 0.9822, 0.6543, 0.7856], ["O", 0.7511, 0.2503, 0.8496], ["O", 0.4419, 0.7331, 0.6848], ["Hf", 0.7329, 0.3484, 0.9252], ["P", 0.0874, 0.7212, 0.7584], ["O", 0.9815, 0.9133, 0.6897], ["P", 0.8537, 0.5714, 0.8088], ["P", 0.706, 0.1316, 0.8727], ["O", 0.4999, 0.5613, 0.963], ["O", 0.6729, 0.8075, 0.6347]]}, "definitions": "The barrier for holes is the channel's valence edge less the insulator's, and that for electrons is the insulator's conduction edge less the channel's. By our own rule, the glass's valence edge passes over one filled level for every 20 anions, which in oxides usually puts it 0.2 to 0.7 eV under the highest, and with nitrogen can put it further. Its conduction edge passes over up to as many empty levels that are spread over fewer than ten atoms.", "run_times": ["r²SCAN and HSE06 on the channel's crystal (8 atoms): 8 s on 16 vCPUs (Intel Xeon).", "melt, quench and vibrations of the glass with PET-MAD, 6 runs (107 atoms): 994 to 3,502 s each on 4 vCPUs (AMD EPYC, Intel Xeon).", "r²SCAN relaxation of the glass in the DFT code, 6 runs (107 atoms): 301 to 985 s each on 16 vCPUs (AMD EPYC, Intel Xeon).", "levels of the glass in the DFT code, once with HSE06 and twice with dielectric-dependent PBE0, 6 runs (107 atoms): 343 to 1,251 s each on 16 vCPUs (AMD EPYC, Intel Xeon).", "melt and quench of the insulator on the channel with PET-MAD, 10 runs (277 atoms): 511 to 1,901 s each on 16 vCPUs (AMD EPYC, Intel Xeon).", "r²SCAN relaxation of the stack in the DFT code, 10 runs (373 atoms): 292 to 598 s each on 16 vCPUs (Intel Xeon)."]}